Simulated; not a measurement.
{"formula": "Sr2AgRhO5", "space_group": "Cmcm", "property": "orbital make-up of the electronic states", "method": {"name": "r²SCAN, with Löwdin's projections of the states", "program": "our DFT code", "known_error": "In our tests on 61 crystals, our DFT code and VASP agreed within 0.05 eV on a centre and 1 point on a share nine times in ten, but another choice of orbitals often changes a share by 10 to 60% of itself, and typically moves a centre by 0.1 eV, or by 0.3 for an early metal's d and 0.7 for a metal's p."}, "notes": ["Our DFT code projects the states on free atoms' orbitals, made orthogonal by Löwdin's method, and our own script averages over energy, so counts and shares are approximate.", "A shell's centre is the mean energy of the middle 80% of its filled states, over all its element's atoms, and its marks are the means around their 10% and 90% points. Its count includes its share of the bonds, so a formally empty shell has one too.", "What a shell has below the lowest energy that is counted, as in the 2s bands of N, O and F, is left out, so its count can be short.", "Energies are from the Fermi level, and states are counted down to −12 eV. A shell may have gaps between its marks, so its centre is a mean and needn't be a level. Weight in a distant band can pull a mark far out, and the centre too.", "Densities of states are of both spins, and are converged to about 5%, except beside narrow peaks and in dips. Those at the Fermi level are averaged over about 0.1 eV, so beside a steep edge they take in its tail.", "The rest of the states lies in shells that aren't named, such as most elements' outer s, or in no orbital, as between the atoms. Most metals' empty p shells aren't projected on, so their neighbours' counts and shares take in part of that weight.", "The empty d shell of Sr is projected on for the shares, and not for the counts.", "The d shell of Sr is wide enough to take in part of the neighbours' states, so its weight at the Fermi level can be too high.", "The remaining notes are on the crystal's structure and ground state.", "Without a U, r²SCAN can turn an insulating oxide or halide with moments into a metal.", "r²SCAN can give a metal moments that are too large, or that the real one lacks, and can choose the wrong order."], "caution": "The crystal's structure or ground state is in some doubt; see the notes after the results.", "values": {"filled_shells": {"Ag 4d": {"electrons_per_atom": 9.6, "centre_eV": -3.44, "lower_mark_eV": -5.0, "upper_mark_eV": -1.3}, "Rh 4d": {"electrons_per_atom": 6.9, "centre_eV": -3.65, "lower_mark_eV": -6.2, "upper_mark_eV": -0.7}, "O 2p": {"electrons_per_atom": 5.0, "centre_eV": -2.96, "lower_mark_eV": -5.7, "upper_mark_eV": -1.0}}, "states_at_the_fermi_level_per_eV_per_atom": 0.32, "mean_states_per_eV_per_atom_in_ranges_from_the_fermi_level": {"−1.5 to 0 eV": 0.64, "−0.3 to 0 eV": 0.32, "0 to 0.3 eV": 0.32, "0 to 1.5 eV": 0.16}, "shares_at_the_fermi_level_percent": {"O 2p": 49, "Rh 4d": 32, "Ag 4d": 13, "Sr 4d": 2, "the rest": 3}, "states_at_the_fermi_level_per_eV_per_atom_of_its_element": {"Ag 4d": 0.39, "Sr 4d": 0.035, "Rh 4d": 0.94, "O 2p": 0.28}}, "structure": {"cell": {"a": 3.279, "b": 15.477, "c": 9.309}, "sites": [["Ag", "4c", 0, 0.008, 0.25], ["Sr", "8f", 0, 0.3767, 0.0312], ["Rh", "4c", 0, 0.7278, 0.25], ["O", "4a", 0, 0, 0], ["O", "4c", 0, 0.6051, 0.25], ["O", "4c", 0, 0.8577, 0.25], ["O", "8f", 0, 0.2241, 0.1175]], "relaxed_in": "r²SCAN", "starting_structure": "a calculated one from the Alexandria database"}, "ground_state": {"method": "r²SCAN", "program": "our DFT code", "energy_above_hull_meV_per_atom": 72, "magnetic_order": "antiferromagnetic", "kind_of_order_is_decided_in_this_method": false}, "notes_on_the_results": {"notes": ["Within 1.5 eV of the Fermi level the density of states, per eV and atom and averaged over about 0.1 eV, is highest (1.10) at −1.45 eV. Unaveraged, it is under 0.002, as in a gap or a very light band, from about +0.87 to +1.37 eV.", "The remaining notes are on the crystal's structure and ground state.", "The magnetic order is undecided, since the lowest states are too close to rank with confidence.", "The ground state leaves out spin–orbit coupling, which is strong on Rh, and can change or remove the moments, and with them the order and any gap."]}, "run_times": {"this_property": ["Our DFT code, r²SCAN single point with density of states, 2 runs (36 atoms, 132 k-points, 700-point k-mesh for the density of states, spin-polarised): 2.4 to 3.0 min each on 16 vCPUs.", "Of these, the runs added for the analysis of the shells (methods run: r²SCAN) used 48 vCPU-minutes.", "Of these, the runs added for the analysis of the Fermi level (methods run: r²SCAN) used 38 vCPU-minutes.", "A calculation may also rest on runs that weren't added for it."]}}